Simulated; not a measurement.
{"step": "cyclo[C(CH2CH2)CHCHCHCH]* → cyclo[C(CHCH2)CHCHCHCH]* + H*", "face": "Mo(110)", "about": "Part of a network of reactions for the thermal atomic layer deposition of Mo on itself. The slab was cut from the crystal at rev-vdW-DF2's lattice (a = 3.149 Å), and is 6.7 Å thick, with its lowest 50% of atoms held. In rev-vdW-DF2's tests of this slab with Cl, CO and an adatom, a finer k-mesh than the energies' moved an energy of adsorption by up to 0.03 eV (1.5%), a wider cell (where the site was the same) by 0.02 eV (0.8%), and more held layers by 0.02 eV (0.9%), where the percentages are of those energies' mean size. ", "method": "Plane-wave PAW DFT in our DFT code. rev-vdW-DF2 made the structures and vibrations, from starts that learned potentials proposed, and r²SCAN+rVV10, optB88-vdW and RPBE are single points on those structures. optB88-vdW is close kin to rev-vdW-DF2, so their agreement shows little, and RPBE has no dispersion, so it binds large fragments too weakly. A star marks what is adsorbed. Each fragment is alone in its cell on a clean face, where a film that grows is crowded and rough. Energies are electronic, with no zero-point energy unless they say so. The slab is Mo64, with its lowest 32 atoms held, in a cell of 1.12 nm² by 22.5 Å, with a dipole correction. Its k-mesh is 2×2 shifted for structures and 3×3 for energies, which are extrapolated from a Gaussian smearing of 0.2 eV. Each energy had a search for lower electronic states. rev-vdW-DF2's also tested for a magnet, and the other methods have spin only where it found one. Wavenumbers are with the slab held still, so by the reduced mass the stretch of a bond to one of its atoms is too low, by up to about half where that atom is much the lighter. Reactants and products are each at their lowest found, and apart, from runs that aren't among those timed here. Atoms count as bonded within 1.22 times the sum of their covalent radii plus 0.1 Å, and hollows of different stacking aren't told apart.", "search": "The learned potential PET-MAD began 18 scans and 40 guesses with the bonds half made, and refined the lowest, which it also tried at 24 other places. Another learned potential climbed from 32 copies of the lowest tops. DFT tried 4 of the lowest paths, and a lower one may exist. Moves between sites and conformers are taken to be faster than the step. One calculator jumped between all these structures, which is the likely cause of any warning on its trajectory's energy.", "known_errors": ["Against 15 barriers of small molecules on Ru, Rh, Ir and NiAl, derived from measurements (three are those of functionals that match molecular beams, one of them RPBE), the mean absolute error was 0.41 eV (46% of the mean size) in rev-vdW-DF2, 0.50 (55%) in r²SCAN+rVV10, 0.35 (39%) in optB88-vdW and 0.16 (18%) in RPBE. On average rev-vdW-DF2 put the 7 from the gas 0.56 eV (77%) too low, the 5 splittings on the surface 0.29 eV (31%) too low and the 3 recombinations 0.28 eV (22%) too high. In rev-vdW-DF2, 29 differences between them of over 0.2 eV (0.87 on average) were 58% off, and 86% had the right sign. So rev-vdW-DF2 missed our pass mark (0.2 eV and 25%, with differences under 50% off and 85% right in sign). RPBE met it. Trends between faces are barely tested. No measured case had a halogen, a precursor or a large ligand, or was on Mo or a silicide.", "A random 162 steps were searched again on PET-MAD alone, about three times as hard and from another seed. In rev-vdW-DF2 its top was over 0.1 eV lower (about 14% of a typical barrier) in 24, and that much higher in 11. Only 10 of the lower ones were converged saddles that lead to the products, and those were at most 0.5 eV lower.", "As a test of the program alone, VASP made r²SCAN+rVV10 single points on the same structures for 1099 steps of smaller fragments without spin. Its barriers differed from our DFT code's by a mean 0.004 eV (0.6% of their mean size), and by at most 0.03."], "outcome": "The top is a saddle that was converged on DFT's forces, with a negative curvature along its mode. DFT relaxations from its two sides gave the structures before and after it. Those could stop at 0.05 eV/Å, so either may be a shelf and no true minimum.", "top_above_the_reactants_eV": {"rev-vdW-DF2": 0.16, "r²SCAN+rVV10": 0.11, "optB88-vdW": 0.26, "RPBE": 0.25, "range": "0.15 eV, 77% of their mean size (0.15 eV without RPBE)"}, "reaction_energy_eV": {"rev-vdW-DF2": -0.88, "r²SCAN+rVV10": -0.99, "optB88-vdW": -0.84, "RPBE": -0.8, "range": "0.19 eV, 22% of their mean size (0.15 eV without RPBE)", "signs": "agree"}, "rates": {"about": "By transition-state theory, at kT/h over the highest in free energy of the top and the two sides, with no tunnelling, diffusion or count of equivalent paths. Where two fragments meet, a constant is per site, and is to be multiplied by both coverages. The adsorbate's atoms vibrate harmonically on a rigid slab, with imaginary modes and those under 50 cm⁻¹ raised to that, which understates the entropy of what is loosely bound.", "°C": [200, 300, 400], "forward": {"rev-vdW-DF2_zero_point_change_to_the_top_eV": -0.16, "rev-vdW-DF2_prefactor_over_the_top_at_300_°C_per_s": "5.7e+12", "log10_rate_constant_per_s": {"rev-vdW-DF2": [12.7, 12.8, 12.8], "r²SCAN+rVV10": [13.0, 13.1, 13.1], "optB88-vdW": [11.7, 11.9, 12.1], "RPBE": [11.8, 12.0, 12.1], "range": [1.3, 1.2, 1.0], "range_without_RPBE": [1.3, 1.2, 1.0]}}, "backward": {"rev-vdW-DF2_zero_point_change_to_the_top_eV": -0.02, "rev-vdW-DF2_prefactor_over_the_top_at_300_°C_per_s": "8.5e+12", "log10_rate_constant_per_s": {"rev-vdW-DF2": [2.0, 4.0, 5.3], "r²SCAN+rVV10": [1.2, 3.4, 4.9], "optB88-vdW": [1.5, 3.5, 4.9], "RPBE": [2.0, 3.9, 5.3], "range": [0.8, 0.6, 0.4], "range_without_RPBE": [0.8, 0.6, 0.4]}}}, "in_rev-vdW-DF2": {"apart": {"cyclo[C(CH2CH2)CHCHCHCH]*": "C to 2 Mo (×5); H to 1 Mo; C to 1 Mo", "cyclo[C(CHCH2)CHCHCHCH]*": "C to 3 Mo; C to 1 Mo (×4); C to 2 Mo (×2)", "H*": "H to 3 Mo"}, "along_the_path": {"before": {"eV_against_the_top_on_the_structures_mesh": -0.13, "parting_C4–H5_Å": 1.11, "bonded": "C to 3 Mo (×2); H to 1 Mo; C to 1 Mo (×4); C to 2 Mo"}, "top": {"eV_against_the_top_on_the_structures_mesh": 0.0, "parting_C4–H5_Å": 1.43, "bonded": "C to 2 Mo (×2); C to 1 Mo (×4); H to 1 Mo; C to 3 Mo"}, "after": {"eV_against_the_top_on_the_structures_mesh": -0.8, "parting_C4–H5_Å": 2.5, "bonded": "C to 2 Mo (×2); H to 1 Mo; C to 1 Mo (×4); H to 3 Mo; C to 3 Mo"}}, "at_the_top": {"bonds_to_the_slab_Å": {"C1–Mo(s)": [2.27, 2.49], "C4–Mo(s)": [2.28], "H5–Mo(s)": [1.83], "C7–Mo(s)": [2.58], "C8–Mo(s)": [2.19], "C10–Mo(s)": [2.46, 2.6, 2.64], "C12–Mo(s)": [2.33, 2.45], "C14–Mo(s)": [2.17]}, "own_bonds_Å": {"C1–C4": 1.49, "C4–C7": 1.48, "C7–C8": 1.45, "C8–C10": 1.47, "C10–C12": 1.52, "C7–C14": 1.47, "C12–C14": 1.48}, "bader_charge_e": -1.54, "bader_charges_e": {"C1": -0.38, "C4": -0.11, "C7": -0.14, "C8": -0.2, "C10": -0.31, "C12": -0.29, "C14": -0.21}, "work_function_eV": {"clean": 4.84, "with_it": 3.95}, "d_band_centre_of_the_bonded_atoms_when_clean_eV": -0.21, "largest_move_of_a_slab_atom_Å": 0.14, "wavenumbers_cm-1": "843i 106 142 185 245 273 308 362 381 461 533 552 564 620 647 662 692 701 756 801 850 858 876 943 990 992 1030 1052 1082 1110 1149 1191 1223 1242 1272 1316 1350 1672 2630 2888 2942 2959 3011 3059 3078", "structure_Å": "C1 0.00 0.00 1.93; H2 -0.01 -1.01 2.39; H3 1.00 0.47 2.16; C4 -1.15 0.85 2.35; H5 -2.30 0.47 1.59; H6 -1.70 0.51 3.25; C7 -1.03 2.31 2.18; C8 -2.17 3.21 2.21; H9 -3.10 2.99 2.72; C10 -1.67 4.58 1.97; H11 -2.19 5.42 2.46; C12 -0.15 4.50 2.03; H13 0.42 5.26 2.58; C14 0.22 3.08 2.24; H15 1.03 2.79 2.91; Mo(s) -1.24 0.55 0.10; Mo(s) 1.53 0.53 0.04; Mo(s) -2.18 3.15 0.03; Mo(s) -3.05 5.74 0.05; Mo(s) -0.32 5.69 0.04; Mo(s) 0.65 3.20 0.12"}}, "run_times": ["a search for a fragment's poses with the learned potential PET-MAD (79 atoms): 304 s on 16 vCPUs (AMD EPYC).", "a search for a step's saddles with the learned potential PET-MAD (79 atoms): 596 s on 16 vCPUs (Intel Xeon).", "rev-vdW-DF2 search for a saddle and its ends in our DFT code, with the learned potential PET-MAD choosing the steps, 2 runs (79 atoms): 304 to 1,569 s each on 16 vCPUs (AMD EPYC, Intel Xeon).", "rev-vdW-DF2 relaxation of a slab in our DFT code (64 atoms): 29 s on 16 vCPUs (AMD EPYC).", "rev-vdW-DF2 single point on a slab in our DFT code, with a search for lower electronic states, 3 runs (64 to 79 atoms): 19 to 341 s each on 16 vCPUs (AMD EPYC).", "r²SCAN+rVV10 single point on a slab in our DFT code, with a search for lower electronic states, 2 runs (64 to 79 atoms): 123 to 488 s each on 16 vCPUs (AMD EPYC, Intel Xeon).", "optB88-vdW single point on a slab in our DFT code, with a search for lower electronic states, 2 runs (64 to 79 atoms): 37 to 48 s each on 16 vCPUs (AMD EPYC).", "RPBE single point on a slab in our DFT code, with a search for lower electronic states, 2 runs (64 to 79 atoms): 32 to 127 s each on 16 vCPUs (AMD EPYC, Intel Xeon).", "searches for saddles and their ends with a learned potential, and not DFT (79 atoms): 11 s on one shared H100.", "rev-vdW-DF2 force constants of an adsorbate by finite differences in our DFT code, 3 runs (79 atoms): 422 to 690 s each on 16 vCPUs (AMD EPYC, Intel Xeon)."]}